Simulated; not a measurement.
{"formula": "Y5TeSe5", "space_group": "C2/m", "property": "plasma frequency and Fermi velocity", "method": {"name": "r²SCAN+rVV10", "program": "The DFT code and BoltzTraP2 26.3.1", "known_error": "In our tests on 28 metals, its plasma frequencies missed the measured ones by 13% in the median and were mostly too high, most of all in the magnets Fe and FeSn, at 1.7 and 2.6 times the measured."}, "notes": ["BoltzTraP2 interpolated the bands from 1691 irreducible k-points. The sums over the Fermi surface are at 300 K, without spin–orbit coupling. The plasma frequency is Drude's, unscreened. All electrons are taken to have one mean free path λ, which isn't calculated. Correlations that make electrons heavier are left out."], "structure": {"cell": {"a": 12.906, "b": 5.816, "c": 8.198, "beta": 108.13}, "sites": [["Y", "2a", 0, 0, 0], ["Y", "4i", 0.3308, 0, 0.6521], ["Y", "4i", 0.3338, 0, 0.182], ["Te", "2b", 0, 0.5, 0], ["Se", "2d", 0, 0.5, 0.5], ["Se", "4i", 0.1613, 0, 0.3346], ["Se", "4i", 0.1711, 0, 0.8378]], "relaxed_in": "r²SCAN+rVV10", "starting_structure": "a calculated one from the Alexandria database"}, "values": {"plasma_frequency_eV": 3.98, "rms_fermi_velocity_1e5_m_per_s": 6.88, "resistivity_times_mean_free_path_1e-16_ohm_m2": 22.3, "lowest_plasma_frequency_eV": 3.16, "highest_plasma_frequency_eV": 4.5, "resistivity_times_mean_free_path_along_best_axis_1e-16_ohm_m2": 18.6, "resistivity_times_mean_free_path_along_worst_axis_1e-16_ohm_m2": 31.2}, "ground_state": {"method": "r²SCAN+rVV10", "program": "dft", "energy_above_hull_meV_per_atom": 59, "magnetic_order": "none"}, "notes_on_the_results": {"notes": ["The plasma frequency is 4.50 eV along b, 4.15 at 12° from the normal to the ab plane and 3.16 at 12° from a, with a root mean square of 3.98. On their own k-mesh, these sums have 0.34 states per eV and atom at the Fermi level.", "The resistivity times λ is 18.6 × 10⁻¹⁶ Ω m² along b, 20.5 at 6° from the normal to the ab plane and 31.2 at 6° from a, with a harmonic mean of 22.3."]}, "run_times": {"this_property": ["r²SCAN+rVV10 single point with band energies, 7 runs (11 atoms, 180 k-points): from 15 s (bands at 72 k-points) to 69 s (bands at 1,691 k-points) on 16 vCPUs (AMD EPYC), summing to 3.8 min.", "BoltzTraP2, band interpolation and Boltzmann transport, 4 runs (11 atoms, 6 bands): from 6 s (72 irreducible k-points) to 17 s (1,691 irreducible k-points) on 4 vCPUs (AMD EPYC), summing to 39 s.", "Together these used 64 vCPU-minutes."]}}